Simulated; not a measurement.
{"formula": "MoMnAl", "space_group": "I4mm", "property": "magnetic moments under pressure", "method": {"name": "r²SCAN, from cells of slightly less and more volume with the shape and atoms relaxed, at 0 K", "program": "dft", "known_error": "In our tests of r²SCAN on three strongly magnetic metals, the net moment's fall with pressure was within 12% of the measured one in two of them, but three times too small in YFe₂, and in 29 crystals whose d ln m/d ln V was 1 or more, another meta-GGA found no magnetic order in half, and typically differed by a factor of two in the rest."}, "notes": ["r²SCAN can give V, Cr or Mn moments that are too large, or that the real metal lacks, and may then make it far too soft. In one test, on ten metals in which a third or more of the atoms were of those elements and had at least 1 μB, three bulk moduli were 24 to 43% below the measured ones, and the rest within 18%.", "The remaining notes are on the crystal's structure and ground state.", "r²SCAN can give a metal moments that are too large, or that the real one lacks, and can choose the wrong order.", "r²SCAN's large moments on Mn made several metals' volumes over 5% too large in our tests."], "caution": "Some of these results are doubtful; see the notes after them.", "structure": {"cell": {"a": 3.162, "c": 8.673}, "sites": [["Mo", "2a", 0, 0, 0], ["Mn", "2a", 0, 0, 0.3437], ["Al", "2a", 0, 0, 0.6747]], "relaxed_in": "r²SCAN", "starting_structure": "a calculated one from the Alexandria database"}, "values": {"log_moment_slope_with_log_volume": 1.5, "hydrostatic_bulk_modulus_GPa": 142}, "ground_state": {"method": "r²SCAN", "program": "dft", "energy_above_hull_meV_per_atom": 134, "magnetic_order": "antiferromagnetic"}, "notes_on_the_results": {"notes": ["With 2% less and more volume (steps of 0.02 in ln V), and the shape and atoms relaxed, in the same magnetic order, the pressure changes by +2.96 and −2.72 GPa, which is a bulk modulus of 142 GPa. Each 1% of volume changes a by 0.34% and c by 0.32%.", "The integral of the spin density's size, which is 1.45 μB per atom, changes by −3.05% when squeezed and by +2.96% when stretched, so d ln m/d ln V is 1.50.", "Its elastic constants didn't settle whether the structure is mechanically stable, and these results are for it with its symmetry kept."]}, "run_times": {"this_property": ["r²SCAN relaxation in a fixed cell, 5 runs (6 atoms, 968 k-points, spin-polarised): from 10 s (2 steps) to 27 s (4 steps) on 16 vCPUs (Intel Xeon), summing to 94 s."]}}